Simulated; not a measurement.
{"formula": "BaSnO3", "space_group": "Pm-3m", "property": "relaxed structure and ground state", "method": {"name": "PBE", "program": "VASP 6.6.1", "in_general": "The crystal is relaxed with density functional theory in VASP, a plane-wave PAW code, using PBE, a GGA functional, with spin. DFT starts from a learned potential's guess (PET-MAD or PET-OMat) where that lies near the starting structure, and from the starting structure too where the guess goes far. A few collinear magnetic orders are tried wherever a moment survives, and the relaxation keeps the starting symmetry unless such an order lowers it. All this is at 0 K, for perfectly ordered crystals, without zero-point energy, spin–orbit coupling, a Hubbard U or long-range dispersion forces. VASP gives the energies, forces and stresses, and our own optimiser moves the atoms and the cell, with the stress corrected for the finite cutoff."}, "values": {"volume_Å3_per_atom": 14.56, "density_g_per_cm3": 6.94, "formation_energy_eV_per_atom": -2.168, "band_gap_eV": 0.46, "least_direct_gap_eV": 0.96, "magnetic_order": "none"}, "structure": {"cell": {"a": 4.175}, "sites": [["Ba", "1a", 0, 0, 0], ["Sn", "1b", 0.5, 0.5, 0.5], ["O", "3c", 0, 0.5, 0.5]], "relaxed_in": "PBE", "starting_structure": "a measured one from the Crystallography Open Database", "before_relaxation": {"space_group": "Pm-3m", "cell": {"a": 4.108}, "sites": [["Ba", "1a", 0, 0, 0], ["Sn", "1b", 0.5, 0.5, 0.5], ["O", "3c", 0, 0.5, 0.5]]}}, "measured": ["Measured at an unlisted temperature: a = 4.108 Å (Megaw, Proceedings of the Physical Society, London 58, 133, 1946; COD 1538370). Cells that old were often given in kX units, and so may be 0.2% too short. The relaxed volume is 5.0% larger."], "notes_on_the_results": {"notes": ["Relaxed BaSnO₃: space group Pm-3m, 5 atoms in the primitive cell, 14.56 Å³ per atom, 6.94 g/cm³", "Neighbours: Ba has 12 O at 2.95 Å [BaO₁₂ cuboctahedron]. Sn has 6 O at 2.09 Å [SnO₆ octahedron]. O has 2 Sn at 2.09 Å (180° apart) and 4 Ba at 2.95 Å. The shortest Ba–Sn distance is 3.62 Å.", "Formation energy: −2.168 eV per atom, from bcc Ba (space group Im-3m), grey Sn (space group Fd-3m) and O₂ molecules.", "Magnetism: no moments survive from a start with parallel spins.", "Band gap (PBE): 0.46 eV, indirect, from R to Γ. The least direct gap is 0.96 eV, at Γ."]}, "run_times": {"this_calculation": ["VASP, PBE single point, 2 runs (5 atoms): 12 s (5×5×5 k-mesh, spin-polarised, light settings) and 19 s (256 k-points) on 16 vCPUs (AMD EPYC).", "The learned potential PET-OMat, finite-difference Hessian to precondition DFT's relaxation (5 atoms): 8 s on 4 vCPUs (AMD EPYC).", "VASP, PBE relaxation (5 atoms, 128 k-points, 3 steps): 24 s on 16 vCPUs (AMD EPYC).", "VASP, PBE single point with band energies (5 atoms, 256 k-points, bands at 82 k-points): 24 s on 16 vCPUs (AMD EPYC).", "Together these used 22 vCPU-minutes."]}}